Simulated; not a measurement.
{"property": "formation energy and charge levels of a defect in a 2D semiconductor or insulator", "host": "monolayer h-BN (honeycomb)", "formula": "BN", "defect": "Sb on a site of B", "symbol": "Sb_B", "series": ["Atoms on a site of B, in monolayer h-BN, with what is put in changing", "Monolayers with Sb on the site of a cation, with the host changing"], "method": "Plane-wave PAW DFT in our DFT code, on a free-standing monolayer that repeats only in its plane, with no symmetry and no vibrations. r²SCAN+rVV10 made 59 rough relaxations in a cell of 50 sites at one k-point, from different sites, remade bonds, random moves and net spins, and from the lowest neutral shapes among 120 relaxations in the learned potential PET-MAD and in another. r²SCAN+rVV10 relaxed the lowest few at each charge in the main cell of 162 sites at Γ, and HSE06, which has no dispersion here, relaxed the lowest few of those, and each charge's shape at the next. r²SCAN+rVV10 also tried HSE06's lowest. rev-vdW-DF2 relaxed only r²SCAN+rVV10's lowest, or failing that HSE06's. Each of these three functionals has its own lattice, which is held. Forces were brought under 0.025 eV/Å. The charges from −2 to +2 were tried. The screened hybrid is a single point on HSE06's structure. It is r²SCAN with a share of exact exchange that follows the sheet's calculated screening, from 18% at short range to 100% at long range. Spin–orbit coupling is only in the values that name it, which are single points with any moment along the normal. Each listed charge's lowest state in the main cell was tested by our DFT code's search for lower electronic states. A charged cell is corrected to a lone defect by our own form of the dielectric-slab correction (after Komsa and others, Phys. Rev. X 4, 031044), with r²SCAN+rVV10's static polarisabilities and the far atoms' potentials.", "lab_check_and_known_error": "This kind missed its lab check for levels, sites and ionisation energies, and passed it for the type of doping. The levels were measured by tunnelling in Mo and W dichalcogenides on substrates, while these sheets are free, and are themselves uncertain by 0.1 to 0.35 eV. With spin–orbit shifts added, HSE06's one-electron levels missed 21 measured depths by 0.30 eV on average (14% of the gap, against a mark of 10%), mostly by being shallower, and ordered 87% of clearly different pairs rightly. Its charge transition levels missed 12 by 0.29 eV (15%), the screened hybrid's by 0.27 (14%), and both ordered only 55% rightly. HSE06 had the measured type of doping in 24 of 26 cases, and the site, shape or spin in 10 of 14, some of them measured on thicker crystals, and two hosts' ionisation energies missed by 3% on average. Before doubtful measurements were set aside those were 25 of 29, 10 of 15 and, for three hosts, 6%. No formation energy was checked against a measurement. In r²SCAN+rVV10, and mostly in Mo and W dichalcogenides, a cell about twice as large moved formation energies and levels by 0.02 eV on average (under 1% of the mean energy or gap), though a shallow carrier's can move by 0.2. In that functional VASP repeated 49 formation energies to 0.02 eV on average (0.7% of their mean size), and 99 levels to under 0.01 eV (0.3% of the gap). In 59 cases from across this kind, a search with three times the starts found an HSE06 state that was over 0.1 eV lower (4% of a typical gap) at 10 of 195 charges, by up to 0.85 eV, though at none in a Mo or W dichalcogenide.", "definitions": "A defect counts as named while its guests stay near their sites and no other atom leaves its own by most of a bond. Other defects of the same atoms, such as swaps, weren't searched in full. Charge transition levels are thermodynamic, between the lowest shapes and spins found at each charge, and include the weakly screened energy of charging a sheet in vacuum. Of the band gaps, only the screened hybrid's and G₀W₀'s have that energy too, so a level just beyond another method's edge (a negative depth) can be inside a free sheet's gap. The screened hybrid's depths can be a few tenths of an eV too large, as its gap is mostly wider than G₀W₀'s and lacks spin–orbit coupling. A substrate or a dielectric would narrow the gap, and make donors and acceptors shallower. A carrier spreads over the cell if its mean weight on the outer half of the atoms is over 60% of that on all. A charge that is only such a carrier isn't counted, and a method that doesn't hold a charge has no value for its levels. A defect that is positive at mid-gap acts as a donor, and one that is negative as an acceptor, while a neutral one may still be a deep trap. There two charges are given where a level lies within 0.1 eV, and a neutral defect's spread carrier counts as given up. The screening length is 2π times the in-plane polarisability. One-electron levels are Kohn–Sham eigenvalues above that method's valence band, aligned by the far atoms with no charge correction. They're among the ten bands on either side of the last filled one, less those that spread over the cell. Without spin or spin–orbit coupling each holds two electrons. HSE06's solid reservoirs have r²SCAN+rVV10's cells, which are scaled to its own minimum unless they hold layers, chains or molecules. In a limit that is rich in one of the host's elements, the monolayer sets the other's, and no further compound is considered. A method in which the monolayer is unstable against its elements has no such limits. Heights count from the bent sheet, and nearest atoms are in Å from the defect's middle, with z along the normal. Moments are Hirshfeld's. A small v is a vacancy.", "notes": ["The bottom of this sheet's conduction band is a weakly bound state near the vacuum level, so depths from it are less sure.", "Sb_B(-1) bends or strains the whole cell, so its energy depends on the cell's size.", "At the charge +2, r²SCAN+rVV10 didn't hold a further hole at the defect.", "At the charge +1, r²SCAN+rVV10 didn't hold a further hole at the defect.", "At the charge -2, HSE06 didn't hold a further electron at the defect.", "In HSE06 the charge -1 is stable over less than 0.15 eV, which is within the method's error."], "host_values": {"lattice_constants_Å": {"HSE06": [2.495], "r²SCAN+rVV10": [2.499], "rev-vdW-DF2": [2.509]}, "bonds_in_HSE06_Å": {"B–N": [1.44]}, "band_gap_eV": {"HSE06": 5.67, "screened hybrid": 7.72, "r²SCAN+rVV10": 5.21, "rev-vdW-DF2": 4.36, "r²SCAN+rVV10 with spin–orbit coupling": 5.21, "G₀W₀ from r²SCAN, on HSE06's structure": 7.34}, "valence_band_from_the_vacuum_eV": {"HSE06": -6.57, "screened hybrid": -7.85, "r²SCAN+rVV10": -6.04, "rev-vdW-DF2": -5.97, "r²SCAN+rVV10 with spin–orbit coupling": -6.04}, "static_screening_length_in_r²SCAN+rVV10_Å": 8.6, "formation_energy_eV_per_formula_unit": {"HSE06": -2.67, "r²SCAN+rVV10": -2.69, "rev-vdW-DF2": -2.55}}, "formation_energy_when_neutral_eV": {"caution": "Some of these results are doubtful; see the notes after them.", "from solid Sb (R-3m) and α-B": {"HSE06": 4.73, "r²SCAN+rVV10": 4.64, "rev-vdW-DF2": 4.55}, "on the two limits": "They are lower bounds, since a guest's own compounds with the host's elements may form first, which can raise them by several eV.", "B-rich, with Sb from solid Sb (R-3m)": {"HSE06": 4.73, "r²SCAN+rVV10": 4.64, "rev-vdW-DF2": 4.55}, "N-rich, with Sb from solid Sb (R-3m)": {"HSE06": 2.06, "r²SCAN+rVV10": 1.95, "rev-vdW-DF2": 2.0}, "notes_on_the_results": {"caution": ["The defect bends or strains the whole cell, so its energies depend on the cell's size, and a substrate would change them."]}}, "charge_with_the_Fermi_level_at_mid_gap": {"HSE06": "0", "screened hybrid": "0", "r²SCAN+rVV10": "0", "rev-vdW-DF2": "0"}, "charges_stable_within_the_gap": {"HSE06": [0, -1], "screened hybrid": [0, -1]}, "charge_transition_levels": [{"transition": "(0/-1)", "from_the_vacuum_eV": {"HSE06": -0.99, "screened hybrid": -1.04, "r²SCAN+rVV10": -1.09, "rev-vdW-DF2": -1.37, "r²SCAN+rVV10 with spin–orbit coupling": -1.1}, "above_the_valence_band_eV": {"HSE06": 5.58, "screened hybrid": 6.81, "r²SCAN+rVV10": 4.95, "rev-vdW-DF2": 4.6, "r²SCAN+rVV10 with spin–orbit coupling": 4.94}, "below_the_conduction_band_eV": {"HSE06": 0.09, "screened hybrid": 0.91, "r²SCAN+rVV10": 0.26, "rev-vdW-DF2": -0.24, "r²SCAN+rVV10 with spin–orbit coupling": 0.27}}], "agreement_of_the_methods": "HSE06, r²SCAN+rVV10 and rev-vdW-DF2 agree on the sign of the formation energy from the elements, and span 0.18 eV, or 4% of the largest. HSE06, screened hybrid, r²SCAN+rVV10 and rev-vdW-DF2 agree on its charge at mid-gap. From the vacuum, the 4 functionals' (0/-1) levels span 0.38 eV, or 7% of HSE06's gap.", "states": [{"charge": 0, "method": "HSE06", "net_spin_μB": 0, "structure": "One Sb lies 1.38 Å along the normal from a site of B, with 3 N at 2.00 Å. The sheet bends by 0.9 Å across the cell.", "Bader_charges_e": ["Sb +1.71"], "one_electron_levels_in_the_gap_eV": {"HSE06": ["5.22 (×2): empty, 46% on Sb, 30% on N, 24% on B"], "r²SCAN+rVV10 with spin–orbit coupling": ["4.37 (×2): empty", "4.54 (×2): empty"]}, "nearest_atoms": ["Sb 0.00 0.00 2.24", "N 0.00 1.65 1.10", "N 1.42 -0.82 1.10", "N -1.42 -0.82 1.10", "B -1.26 2.22 0.75", "B 1.29 -2.20 0.75", "B 2.55 -0.02 0.75", "B 1.26 2.22 0.75", "B -2.55 -0.02 0.75", "B -1.29 -2.20 0.75", "N 2.51 1.45 0.74", "N -2.51 1.45 0.74", "N 0.00 -2.89 0.74"]}, {"charge": -1, "method": "HSE06", "net_spin_μB": 1, "structure": "One Sb lies 1.59 Å along the normal and 0.07 Å sideways from a site of B, with 3 N at 2.05 (×2) and 2.23 Å. The sheet bends by 0.9 Å across the cell.", "largest_moments_μB": ["Sb 0.64", "N 0.09"], "Bader_charges_e": ["Sb +1.12"], "one_electron_levels_in_the_gap_eV": {"HSE06": ["0.05: up, filled, 85% on N, 15% on B", "0.62: up, filled, 84% on N, 15% on B", "0.77: up, filled, 75% on N, 14% on Sb, 12% on B", "1.04: up, filled, 81% on N, 17% on B", "4.55: up, filled, 58% on Sb, 26% on N, 16% on B", "0.05: down, filled, 85% on N, 15% on B", "0.12: down, filled, 86% on N, 12% on B", "0.62: down, filled, 84% on N, 15% on B", "0.95: down, filled, 67% on N, 21% on Sb, 11% on B", "1.10: down, filled, 81% on N, 17% on B"], "r²SCAN+rVV10 with spin–orbit coupling": ["0.08 (×2): filled", "0.12 (×2): filled", "0.68 (×2): filled", "0.74: filled", "0.85: filled", "1.09: filled", "1.15: filled", "4.19: filled", "5.15: empty"]}, "charge_correction_eV": 0.95, "nearest_atoms": ["Sb 0.03 0.02 2.42", "N -1.37 -0.79 0.88", "N -0.05 1.63 1.16", "N 1.39 -0.86 1.16", "B -2.53 -0.04 0.64", "B -1.30 -2.17 0.64", "B -1.28 2.19 0.75", "B 1.26 -2.21 0.75", "B 1.21 2.19 0.80", "B 2.50 -0.05 0.80", "N -2.53 1.43 0.66", "N -0.02 -2.91 0.66", "N 2.47 1.43 0.76"]}], "run_times": ["r²SCAN+rVV10 single point in our DFT code (50 atoms): 9 s on 4 vCPUs (AMD EPYC).", "r²SCAN+rVV10 rough relaxations of the search, up to eight in turn, in our DFT code, 15 runs (50 atoms): 40 to 2,229 s each on 4 vCPUs (AMD EPYC, Intel Xeon).", "relaxations with a learned potential, and not DFT (50 atoms): 15 s on one shared H100.", "relaxations with the learned potential PET-MAD, and not DFT (50 atoms): 101 s on 16 vCPUs (Intel Xeon).", "r²SCAN+rVV10 single point in our DFT code, 4 runs (162 atoms): 28 to 119 s each on 16 vCPUs (AMD EPYC).", "r²SCAN+rVV10 relaxation in our DFT code, 5 runs (162 atoms): 125 to 1,170 s each on 16 vCPUs (AMD EPYC, Intel Xeon).", "HSE06 single point in our DFT code (162 atoms): 16 s on one H200.", "HSE06 relaxation in our DFT code, 2 runs (162 atoms): 18 to 63 s each on one H100.", "HSE06 relaxation in our DFT code, 3 runs (162 atoms): 17 to 34 s each on one H200.", "HSE06 search for a lower electronic state in our DFT code, 2 runs (162 atoms): 27 to 31 s each on one H200.", "r²SCAN+rVV10 search for a lower electronic state in our DFT code, 2 runs (162 atoms): 116 to 164 s each on 16 vCPUs (AMD EPYC).", "screened hybrid single point in our DFT code (162 atoms): 33 s on one H200.", "screened hybrid single point with a search for a lower electronic state in our DFT code, 2 runs (162 atoms): 38 to 84 s each on one H200.", "rev-vdW-DF2 single point in our DFT code (162 atoms): 27 s on 16 vCPUs (AMD EPYC).", "rev-vdW-DF2 relaxation with a search for a lower electronic state in our DFT code, 2 runs (162 atoms): 96 to 258 s each on 16 vCPUs (AMD EPYC).", "r²SCAN+rVV10 spin–orbit single point in our DFT code (162 atoms): 14 s on one H200.", "r²SCAN+rVV10 spin–orbit single point with a search for a lower electronic state in our DFT code, 2 runs (162 atoms): 14 to 25 s each on one H200."]}